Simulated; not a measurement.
{"formula": "Ti6C3ON2", "space_group": "C2/m", "property": "Bader charges", "method": {"name": "r²SCAN, with Bader's analysis of the density", "program": "our DFT code", "known_error": "In our tests on over 100 crystals, our DFT code's and VASP's mean charges of an element differed by 0.01 e in the median, and by about 0.3 e at most, in perchlorates, where our DFT code's match a calculation with all the electrons."}, "notes": ["A Bader charge is not an oxidation state: in a salt it's usually smaller, and in an alloy it also counts how the atoms share the space.", "Our own script averages the atoms' charges, and gives any maximum of the density on a bond between two like atoms of a non-metal or metalloid to those atoms.", "Electrons between the atoms, as in an electride, count as an atom's unless the density has a maximum there."], "structure": {"cell": {"a": 13.251, "b": 3.021, "c": 6.079, "beta": 103.71}, "sites": [["Ti", "4i", 0.1671, 0, 0.0835], ["Ti", "4i", 0.1717, 0, 0.5846], ["Ti", "4i", 0.4987, 0, 0.7642], ["C", "2a", 0, 0, 0], ["C", "4i", 0.3337, 0, 0.6657], ["O", "2c", 0, 0, 0.5], ["N", "4i", 0.3345, 0, 0.1702]], "relaxed_in": "r²SCAN", "starting_structure": "a calculated one from the Alexandria database"}, "values": {"mean_charges_e": {"Ti": 1.81, "C": -1.94, "O": -1.44, "N": -1.79}, "mean_basin_volumes_Å3": {"Ti": 7.8, "C": 12.2, "O": 11.0, "N": 11.7}}, "ground_state": {"method": "r²SCAN", "program": "our DFT code", "energy_above_hull_meV_per_atom": 4, "magnetic_order": "none"}, "run_times": {"this_property": ["Our DFT code, r²SCAN single point with Bader charges (12 atoms, 756 k-points): 13 s on 16 vCPUs (AMD EPYC)."]}}